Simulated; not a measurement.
{"formula": "C28H24CoN4O10", "space_group": "P-1", "property": "electric field gradients and quadrupole couplings", "method": {"name": "r²SCAN+rVV10", "program": "dft", "known_error": "In our tests on 74 crystals, none a known magnet or with a U, 83 quadrupole couplings lay typically 10% from the measured ones, but small ones can be far off, and in four salts with nearly degenerate d orbitals Fe's Mössbauer splittings were mostly 1.6 to 3 times too large."}, "notes": ["The gradients are for atoms at rest. Vzz is the tensor's principal value of largest size. A coupling is the size of eQVzz/h, for the isotope's tabulated quadrupole moment Q (Stone, IAEA, INDC(NDS)-0833, 2021). A site's number counts its element's sites in the structure's order.", "The gradients are those of the magnetic state, whose order, uneven filling of the orbitals or slight distortion can give a site a gradient or an asymmetry that the structure's symmetry forbids. Where it makes a site's atoms differ, the largest is given. An NQR line leaves out the hyperfine field of that order, which would split it.", "Our tests had no ²H, and no ¹⁴N in a molecule. Where water or a CH₃, NH₃ or NH₄ group turns, a measured coupling is an average, and can be far smaller.", "The remaining notes are on the crystal's structure and ground state.", "Without a U, the gap in r²SCAN+rVV10 of a compound with moments on an open d shell can be several times too narrow.", "r²SCAN+rVV10 can choose the wrong magnetic order, or give one to a crystal that really has none."], "caution": "Some of these results are doubtful; see the notes after them.", "structure": {"cell": {"a": 7.235, "b": 9.048, "c": 9.824, "alpha": 81.29, "beta": 81.98, "gamma": 77.67}, "sites": [["N", "2i", 0.1085, 0.6976, 0.1715], ["N", "2i", 0.3759, 0.3829, 0.8552], ["H", "2i", -0.0005, 0.3637, 0.3109], ["H", "2i", 0.08, 0.5113, 0.085], ["H", "2i", 0.0826, 0.7407, 0.5048], ["H", "2i", 0.0961, 0.1237, 0.179], ["H", "2i", 0.1573, 0.8692, 0.2684], ["H", "2i", 0.1741, 0.0215, 0.4384], ["H", "2i", 0.2349, 0.1756, 0.0476], ["H", "2i", 0.3364, 0.1814, 0.799], ["H", "2i", 0.4198, 0.5898, 0.8965], ["H", "2i", 0.4185, 0.2556, 0.5495], ["H", "2i", 0.4346, 0.0696, 0.2548], ["H", "2i", 0.5118, 0.6785, 0.6518], ["Co", "1a", 0, 0, 0], ["C", "2i", 0.0258, 0.5399, 0.4318], ["C", "2i", 0.0308, 0.4758, 0.3096], ["C", "2i", 0.0745, 0.6841, 0.4166], ["C", "2i", 0.0712, 0.5555, 0.1823], ["C", "2i", 0.1165, 0.7593, 0.2875], ["C", "2i", 0.1944, 0.9435, 0.7127], ["C", "2i", 0.3174, 0.011, 0.4648], ["C", "2i", 0.3538, 0.9707, 0.6029], ["C", "2i", 0.3777, 0.2895, 0.7588], ["C", "2i", 0.424, 0.5215, 0.8143], ["C", "2i", 0.4234, 0.3346, 0.6205], ["C", "2i", 0.4736, 0.5677, 0.6767], ["C", "2i", 0.4627, 0.04, 0.3623], ["C", "2i", 0.4741, 0.476, 0.5736], ["O", "2i", 0.0743, 0.8734, 0.6854], ["O", "2i", 0.1384, 0.7736, 0.0489], ["O", "2i", 0.1845, 0.0877, 0.0989], ["O", "2i", 0.1908, -0.0016, 0.8243], ["O", "2i", 0.3252, 0.3422, 0.9851]], "relaxed_in": "r²SCAN+rVV10", "starting_structure": "a measured one from the Crystallography Open Database"}, "values": {"sites": {"N1": {"Vzz_1e21_V_per_m2": 3.93, "asymmetry": 0.15, "isotope": "14N", "quadrupole_coupling_size_MHz": 1.94, "highest_NQR_line_MHz": 1.53}, "N2": {"Vzz_1e21_V_per_m2": 3.57, "asymmetry": 0.03, "isotope": "14N", "quadrupole_coupling_size_MHz": 1.76, "highest_NQR_line_MHz": 1.33}, "H1": {"Vzz_1e21_V_per_m2": 2.74, "asymmetry": 0.08, "isotope": "2H", "quadrupole_coupling_size_MHz": 0.189, "highest_NQR_line_MHz": 0.146}, "H2": {"Vzz_1e21_V_per_m2": 2.84, "asymmetry": 0.1, "isotope": "2H", "quadrupole_coupling_size_MHz": 0.196, "highest_NQR_line_MHz": 0.152}, "H3": {"Vzz_1e21_V_per_m2": 2.65, "asymmetry": 0.08, "isotope": "2H", "quadrupole_coupling_size_MHz": 0.183, "highest_NQR_line_MHz": 0.141}, "H4": {"Vzz_1e21_V_per_m2": 2.95, "asymmetry": 0.13, "isotope": "2H", "quadrupole_coupling_size_MHz": 0.204, "highest_NQR_line_MHz": 0.16}, "H5": {"Vzz_1e21_V_per_m2": 2.81, "asymmetry": 0.08, "isotope": "2H", "quadrupole_coupling_size_MHz": 0.194, "highest_NQR_line_MHz": 0.149}, "H6": {"Vzz_1e21_V_per_m2": 2.75, "asymmetry": 0.05, "isotope": "2H", "quadrupole_coupling_size_MHz": 0.19, "highest_NQR_line_MHz": 0.145}, "H7": {"Vzz_1e21_V_per_m2": 3.23, "asymmetry": 0.12, "isotope": "2H", "quadrupole_coupling_size_MHz": 0.223, "highest_NQR_line_MHz": 0.174}, "H8": {"Vzz_1e21_V_per_m2": 2.58, "asymmetry": 0.11, "isotope": "2H", "quadrupole_coupling_size_MHz": 0.178, "highest_NQR_line_MHz": 0.138}, "H9": {"Vzz_1e21_V_per_m2": 2.75, "asymmetry": 0.11, "isotope": "2H", "quadrupole_coupling_size_MHz": 0.19, "highest_NQR_line_MHz": 0.148}, "H10": {"Vzz_1e21_V_per_m2": 2.89, "asymmetry": 0.08, "isotope": "2H", "quadrupole_coupling_size_MHz": 0.199, "highest_NQR_line_MHz": 0.153}, "H11": {"Vzz_1e21_V_per_m2": 2.76, "asymmetry": 0.04, "isotope": "2H", "quadrupole_coupling_size_MHz": 0.191, "highest_NQR_line_MHz": 0.145}, "H12": {"Vzz_1e21_V_per_m2": 2.87, "asymmetry": 0.08, "isotope": "2H", "quadrupole_coupling_size_MHz": 0.199, "highest_NQR_line_MHz": 0.153}, "Co": {"Vzz_1e21_V_per_m2": -11.7, "asymmetry": 0.88, "Vzz_axis": "at 22° to its shortest bond (to O)", "isotope": "59Co", "quadrupole_coupling_size_MHz": 119, "highest_NQR_line_MHz": 23.4}, "C1": {"Vzz_1e21_V_per_m2": 2.63, "asymmetry": 0.32}, "C2": {"Vzz_1e21_V_per_m2": 2.92, "asymmetry": 0.17}, "C3": {"Vzz_1e21_V_per_m2": 3.03, "asymmetry": 0.22}, "C4": {"Vzz_1e21_V_per_m2": -3.08, "asymmetry": 0.2}, "C5": {"Vzz_1e21_V_per_m2": -3.01, "asymmetry": 0.2}, "C6": {"Vzz_1e21_V_per_m2": 3.55, "asymmetry": 0.33}, "C7": {"Vzz_1e21_V_per_m2": 3.29, "asymmetry": 0.1}, "C8": {"Vzz_1e21_V_per_m2": 2.8, "asymmetry": 0.29}, "C9": {"Vzz_1e21_V_per_m2": -3.09, "asymmetry": 0.14}, "C10": {"Vzz_1e21_V_per_m2": -2.97, "asymmetry": 0.14}, "C11": {"Vzz_1e21_V_per_m2": 2.91, "asymmetry": 0.09}, "C12": {"Vzz_1e21_V_per_m2": 2.93, "asymmetry": 0.1}, "C13": {"Vzz_1e21_V_per_m2": 3.2, "asymmetry": 0.1}, "C14": {"Vzz_1e21_V_per_m2": 2.47, "asymmetry": 0.38}, "O1": {"Vzz_1e21_V_per_m2": -12.4, "asymmetry": 0.55, "isotope": "17O", "quadrupole_coupling_size_MHz": 7.67, "highest_NQR_line_MHz": 2.19}, "O2": {"Vzz_1e21_V_per_m2": 25.6, "asymmetry": 0.46, "isotope": "17O", "quadrupole_coupling_size_MHz": 15.9, "highest_NQR_line_MHz": 4.59}, "O3": {"Vzz_1e21_V_per_m2": -11.5, "asymmetry": 0.85, "isotope": "17O", "quadrupole_coupling_size_MHz": 7.14, "highest_NQR_line_MHz": 1.94}, "O4": {"Vzz_1e21_V_per_m2": -11.7, "asymmetry": 0.76, "isotope": "17O", "quadrupole_coupling_size_MHz": 7.21, "highest_NQR_line_MHz": 1.98}, "O5": {"Vzz_1e21_V_per_m2": 25.5, "asymmetry": 0.42, "isotope": "17O", "quadrupole_coupling_size_MHz": 15.8, "highest_NQR_line_MHz": 4.58}}}, "ground_state": {"method": "r²SCAN+rVV10", "program": "dft", "energy_above_hull_meV_per_atom": 295, "magnetic_order": "antiferromagnetic"}, "notes_on_the_results": {"notes": ["By Löwdin's projections, Co's d orbitals hold 7.25 electrons, and dxy + dx²−y² − (dxz + dyz)/2 − dz² is −0.43, with z along the axis of Vzz. These counts move charge from anions to cations, so they compare only between sites with like neighbours, and to about 0.03 electron. A positive imbalance makes Vzz more positive, but uneven p orbitals, which aren't counted, often outweigh it.", "Where the asymmetry is near 1, Vzz's sign and axis say little."]}, "run_times": {"this_property": ["r²SCAN+rVV10 single point with electric field gradients (134 atoms, 36 k-points, spin-polarised): 8.7 min on 16 vCPUs (AMD EPYC).", "r²SCAN+rVV10 single point (134 atoms, 36 k-points, spin-polarised): 8.9 min on 16 vCPUs (AMD EPYC).", "Together these used 4.7 vCPU-hours."]}}